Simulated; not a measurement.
{"property": "core-level binding energies and their shifts (XPS)", "surface": "Ir(111), with a quarter layer of O in fcc hollows (2×2)", "species": "AlH3(NMe3) (trihydrido(trimethylamine)aluminium), after a reaction on the surface. It is split into C3H11AlN (bonded to the surface's Ir and O) and H (bonded to the surface's Ir). Within the adsorbate 1 Al–H bond opened. Within the slab 2 Ir–O bonds opened.", "structure_from": "r²SCAN+rVV10 in our DFT code relaxed it, after a search with a learned potential. That search was for the whole adsorbate and met this product on the way, so other products may lie lower, and the barrier to it wasn't calculated. In that functional it lies at -5.28 eV from the clean slab and the free adsorbate.", "series": ["Core levels of the products of the adsorption of compounds of Al on Ir(111), with a quarter layer of O in fcc hollows (2×2), changing the ligands"], "slab": "The slab was cut from the bulk crystal, with 4 atomic layers. The lowest 2 are held at the bulk's places. Here its cell has 64 Ir, 4 O, Al, 12 H, 3 C and N in all, on 1.02 nm², which makes 0.98 of the added species per nm².", "definition": "A binding energy is the energy that takes one electron out of that atom's core shell, with the other electrons relaxed and the nuclei held, as in the main line of an X-ray photoelectron spectrum (XPS). It counts from the Fermi level. For a shift from a gas, the clean face's work function is added. A shift is this line less the other, so that a positive one is a higher binding energy. Its initial-state part is the change in the depth of the shell's Kohn–Sham level without a hole, and its final-state part is the rest, which is negative where the hole is better screened. Satellites, multiplets and vibrations are left out.", "method": "Plane-wave PAW DFT in VASP 6.6.1, in r²SCAN, RPBE and PBEsol, all on that one structure, with a cutoff of 450 eV, real-space projectors, Gaussian smearing of 0.15 eV, a shifted 3×3 mesh, and the Coulomb kernel cut off across the vacuum. The PAW files are Ir, O, Al_GW, H, C and N_GW. Each energy is the difference of two self-consistent total energies, with and without the hole (ΔSCF). The hole is spherical and has no spin, and the rest of the core is frozen. The runs have no spin. The electron goes to the Fermi level. Our own classical correction, for a charge and its mirror image with the calculated dipole, takes out the repulsion of the hole's periodic images. Charges are Bader's, from critic2, and count the hole's own. They're only a rough guide to a shift, since a hole makes its atom's basin swell, and the border between two atoms of one element moves easily. So a species' gain of Bader electrons overstates what the hole draws from the slab, most of all where its atom is bonded to the surface. A bond here is a distance within about 0.4 Å of the sum of two covalent radii. For H that is 0.3 Å, but one of the species' that bridges to the surface stays bonded until it's about a fifth further off than in the free molecule.", "scale": "The calculation gives only differences, so each functional is made to match one measured line of each element, which no shift depends on: Al 2p3/2 at 72.7 eV from the Fermi level in aluminium (as given by Preobrajenski et al., 2021); N 1s at 405.52 eV in NH3 gas (as given by Jana and Herbert, 2023); C 1s at 290.84 eV in CH4 gas (as given by Wang and Chong, 2025); Ir 4f7/2 at 60.8 eV from the Fermi level in iridium (as given by the X-Ray Data Booklet); O 1s at 539.9 eV in H2O gas (as given by Ozaki et al., 2016).", "known_errors": "Our lab check was on faces of metals, clean and with atoms or small molecules. r²SCAN missed 19 measured shifts of the substrate's own top atoms by 0.07 eV on average, or 20% of their mean size (RPBE by 0.06 eV and PBEsol by 0.06 eV), and by 0.1 at most, and had the right sign in 15 of the 15 of 0.2 eV or more. It missed 34 binding energies by 0.20 eV on average, or 0.05% (RPBE by 0.26 eV and PBEsol by 0.27 eV), and by 0.7 at most. In a change of those from one species or surface to another it missed by 0.29 eV, or 23% of the changes' mean size. That met our own marks. It had no case like this one, with such a species on this sort of substrate, so these values' errors may be larger. The scale of Al is set in a metallic crystal, and carries over to other materials less well. On such scales r²SCAN's binding energies of gases were off from measurements by -0.1 to +0.1 eV for Sn, -1.2 to -0.3 eV for Ti, -1.1 to -0.3 eV for Cr, +0.3 to +0.4 eV for Fe and +0.2 to +0.9 eV for Co (at most 0.3%), and no other element was tested. A distance between such a line and another element's has that error too, and shifts between like compounds should be surer. On the molecules by which we chose the PAW files, r²SCAN's shifts differed on average from those of all-electron PySCF, whose whole core relaxes, by 0.15 eV for Al (6%; 6 molecules; 0.09 eV in the final-state part alone), 0.04 eV for N (1%; 8 molecules; 0.02 eV in the final-state part alone), 0.05 eV for C (1%; 10 molecules; 0.03 eV in the final-state part alone) and 0.03 eV for O (2%; 8 molecules; 0.05 eV in the final-state part alone). No all-electron calculation has tested the frozen core of Ir. In tests on Al, Cu or Ru, a line moved by 0.02 eV on average and 0.07 at most with the holes twice as far apart, at the same coverage (6 holes, in PBEsol); by 0.01 eV on average and 0.02 at most with a finer k-mesh (6 holes, in PBEsol); by 0.04 eV on average and 0.14 at most with a cutoff of 600 eV and exact projectors (6 holes, in r²SCAN). At the top of a tall species the holes' distance moved one by 0.11 eV. No thicker slab of a metal was tested. No shift of a surface species from a free molecule was checked against measurements, and such a one also has the error of the face's vacuum level. The lines are for this coverage, and include the field of the species in the other cells. In three PBEsol tests outside metals, a quarter of the coverage moved a line by 0.14 to 0.37 eV, or 14 to 27% of the species' change to the vacuum level. A line also depends on its structure: bonds 0.02 Å shorter moved one molecule's Hf 4f by 0.22 eV.", "substrate": {"about": "Its own lines are of a hole in a supercell of 64 atoms of the bulk crystal, at the slab's calculated lattice. The scales' crystals have lattices of their own, so even a pure metal's line can differ a little from the one that sets its scale.", "binding_energy_eV": {"Ir 4f7/2": {"r²SCAN": 60.81, "RPBE": 60.81, "PBEsol": 60.81}}, "clean_face's_work_function_eV": {"r²SCAN": 5.71, "RPBE": 5.47, "PBEsol": 5.73}, "work_function_with_the_species_in_r²SCAN_eV": 3.46}, "lines": [{"line": "Al 2p3/2", "atom": "Al1", "which_is": "Al in C3H11AlN, bonded to 2 H and N, and to O and 2 Ir of the surface", "atoms_like_it_with_itself": 1, "bond_lengths_ang": {"H": [1.93, 1.93], "N": [1.99], "surface O": [1.71], "surface Ir": [2.47, 2.47]}, "height_over_the_clean_face's_outermost_heavy_atom_ang": 0.8, "binding_energy_eV": {"r²SCAN": 73.08, "RPBE": 73.12, "PBEsol": 73.0}, "shifts": [{"from": "free AlH3(NMe3)'s Al bonded to 3 H and N", "eV": {"r²SCAN": 0.31, "RPBE": 0.13, "PBEsol": 0.31}, "initial-state_part_in_r²SCAN_eV": 3.0, "final-state_part_in_r²SCAN_eV": -2.69}], "in_r²SCAN": {"bader_charge_without_and_with_the_hole_e": [2.33, 2.09], "species'_gain_of_bader_electrons_with_the_hole": 1.05, "correction_for_the_hole's_images_already_included_eV": -0.01}}, {"line": "N 1s", "atom": "N2", "which_is": "N in C3H11AlN, bonded to 3 C and Al", "atoms_like_it_with_itself": 1, "bond_lengths_ang": {"C": [1.49, 1.49, 1.49], "Al": [1.99]}, "height_over_the_clean_face's_outermost_heavy_atom_ang": 2.6, "doubt": "With a hole in every cell the work function is under 2 eV, so the species probably draws too many electrons. In one such test, putting the holes twice as far apart cut those by 30%, and the line by 0.11 eV.", "binding_energy_eV": {"r²SCAN": 401.59, "RPBE": 401.67, "PBEsol": 401.69}, "shifts": [{"from": "free AlH3(NMe3)'s N bonded to 3 C and Al", "eV": {"r²SCAN": 0.74, "RPBE": 0.62, "PBEsol": 0.72}, "initial-state_part_in_r²SCAN_eV": 2.34, "final-state_part_in_r²SCAN_eV": -1.6}], "in_r²SCAN": {"bader_charge_without_and_with_the_hole_e": [-1.3, -1.21], "species'_gain_of_bader_electrons_with_the_hole": 0.51, "correction_for_the_hole's_images_already_included_eV": -0.21}}, {"line": "C 1s", "atom": "C3", "which_is": "C in C3H11AlN, bonded to 3 H and N", "atoms_like_it_with_itself": 3, "bond_lengths_ang": {"H": [1.09, 1.09, 1.09], "N": [1.49]}, "height_over_the_clean_face's_outermost_heavy_atom_ang": 2.8, "doubt": "With a hole in every cell the work function is under 2 eV, so the species probably draws too many electrons. In one such test, putting the holes twice as far apart cut those by 30%, and the line by 0.11 eV.", "binding_energy_eV": {"r²SCAN": 286.95, "RPBE": 286.98, "PBEsol": 286.87}, "shifts": [{"from": "free AlH3(NMe3)'s C bonded to 3 H and N", "eV": {"r²SCAN": 0.52, "RPBE": 0.39, "PBEsol": 0.5}, "initial-state_part_in_r²SCAN_eV": 1.95, "final-state_part_in_r²SCAN_eV": -1.43}], "in_r²SCAN": {"bader_charge_without_and_with_the_hole_e": [0.24, -0.82], "species'_gain_of_bader_electrons_with_the_hole": 0.51, "range_of_the_like_atoms'_initial-state_shifts_from_this_one_eV": [-0.04, 0.05], "correction_for_the_hole's_images_already_included_eV": -0.15}}, {"line": "Ir 4f7/2", "atom": "Ir4", "which_is": "surface Ir bonded to H and 9 Ir, and to Al of the species", "atoms_like_it_with_itself": 2, "bond_lengths_ang": {"H": [1.62], "Ir": "2.65 to 2.83", "species Al": [2.47]}, "height_over_the_clean_face's_outermost_heavy_atom_ang": -1.2, "binding_energy_eV": {"r²SCAN": 60.79, "RPBE": 60.76, "PBEsol": 60.74}, "shifts": [{"from": "the substrate's own line", "eV": {"r²SCAN": -0.02, "RPBE": -0.05, "PBEsol": -0.07}, "initial-state_part_in_r²SCAN_eV": -0.25, "final-state_part_in_r²SCAN_eV": 0.23}], "in_r²SCAN": {"bader_charge_without_and_with_the_hole_e": [-0.28, -0.41], "correction_for_the_hole's_images_already_included_eV": 0.0}}, {"line": "O 1s", "atom": "O5", "which_is": "surface O bonded to Ir, and to Al of the species", "atoms_like_it_with_itself": 1, "bond_lengths_ang": {"Ir": [2.05], "species Al": [1.71]}, "height_over_the_clean_face's_outermost_heavy_atom_ang": 0.9, "binding_energy_eV": {"r²SCAN": 528.49, "RPBE": 528.6, "PBEsol": 528.78}, "in_r²SCAN": {"bader_charge_without_and_with_the_hole_e": [-1.23, -0.82], "correction_for_the_hole's_images_already_included_eV": -0.01}}, {"line": "Ir 4f7/2", "atom": "Ir6", "which_is": "surface Ir bonded to H and 9 Ir", "atoms_like_it_with_itself": 1, "bond_lengths_ang": {"H": [1.59], "Ir": "2.69 to 2.75"}, "height_over_the_clean_face's_outermost_heavy_atom_ang": -1.2, "binding_energy_eV": {"r²SCAN": 60.44, "RPBE": 60.44, "PBEsol": 60.43}, "shifts": [{"from": "the substrate's own line", "eV": {"r²SCAN": -0.37, "RPBE": -0.36, "PBEsol": -0.38}, "initial-state_part_in_r²SCAN_eV": -0.53, "final-state_part_in_r²SCAN_eV": 0.16}], "in_r²SCAN": {"bader_charge_without_and_with_the_hole_e": [-0.01, -0.2], "correction_for_the_hole's_images_already_included_eV": 0.0}}], "agreement_of_the_functionals": {"shifts_whose_sign_they_agree_on": 4, "shifts_whose_sign_they_disagree_on": 0, "other_shifts_within_0.1_eV_of_zero_in_one_or_more": 1, "their_mean_span": "0.10 eV, or 25% of the shifts' mean size"}, "clean_face's_top_atoms'_binding_energies_in_r²SCAN_eV": ["O bonded to 3 Ir, 0.0 Å deep: 530.22", "Ir bonded to O and 9 Ir, 1.2 Å deep: 60.71", "Ir bonded to 9 Ir, 1.3 Å deep: 60.08", "Ir bonded to 12 Ir, 3.4 Å deep: 60.88"], "structure": {"about": "In Å, with z along the outward normal. The atoms with lines are numbered, and the rest of the species and the slab's nearest atoms follow.", "cell_ang": [[10.844, 0.0, 0.0], [-5.422, 9.391, 0.0], [0.0, 0.0, 23.0]], "atoms": ["Al1 0.00 0.00 0.00", "N2 -0.69 -0.42 1.82", "C3 -1.99 0.26 2.07", "Ir4 -1.23 0.93 -1.93", "O5 1.47 0.87 0.09", "Ir6 -2.55 -1.47 -1.96", "H -1.46 1.21 -0.35", "H 0.31 -1.87 -0.35", "C 0.33 0.09 2.77", "C -0.87 -1.88 2.02", "H 1.28 -0.40 2.58", "H 0.46 1.16 2.62", "H 0.00 -0.11 3.80", "H 0.08 -2.39 1.88", "H -1.23 -2.06 3.04", "H -1.59 -2.27 1.30", "H -2.32 0.04 3.09", "H -1.87 1.34 1.95", "H -2.74 -0.10 1.36", "H -2.69 -1.51 -0.37", "Ir 0.18 -1.53 -1.93", "Ir 1.57 0.91 -1.96", "Ir -2.57 3.22 -1.99", "Ir -3.91 0.92 -1.98", "Ir -1.19 -0.69 -4.14", "Ir 0.17 3.23 -2.03", "Ir -3.95 -3.80 -1.95", "Ir -5.27 -1.52 -1.96", "Ir -2.55 1.66 -4.19", "Ir -2.54 -3.02 -4.19", "Ir -3.88 -0.69 -4.20", "Ir 0.17 1.65 -4.16", "Ir -1.16 -3.84 -1.98", "Ir 1.50 -3.83 -1.98", "Ir 2.88 -1.47 -2.03", "O -2.56 -4.60 -0.69", "O 5.58 0.08 -0.70", "Ir 4.22 0.90 -1.97", "Ir 2.89 3.21 -1.98"]}, "run_times": ["the ground state of a slab in VASP, in PBEsol and then RPBE and then r²SCAN (85 atoms): 2,486 s on 16 vCPUs (Intel Xeon).", "a core hole of a slab in VASP, in PBEsol and then RPBE and then r²SCAN, 6 runs (85 atoms): 1,945 to 3,198 s each on 16 vCPUs (AMD EPYC, Intel Xeon)."]}